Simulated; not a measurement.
{"formula": "K3AlBi2", "space_group": "Ibam", "property": "effective masses", "method": {"name": "r²SCAN+rVV10 without spin–orbit coupling or phonons, as the bare bands' conductivity masses, averaged over each edge's carriers at 300 K", "program": "The DFT code and BoltzTraP2 26.3.1"}, "notes": ["A carrier's mass is the harmonic mean over directions.", "The distance to the next band is the least at one k-point, among the states within 0.1 eV of the edge.", "Spin–orbit coupling on its heavy atoms can change the masses markedly.", "Coordinates of k are in the reciprocal axes of the conventional cell.", "The remaining notes are on the crystal's structure and ground state.", "The ground state's two gaps alone don't show whether spin–orbit coupling has inverted the bands.", "Without spin–orbit coupling, the gap in r²SCAN+rVV10 of a compound of Pb, Bi or Po can be far wider than the real one, as it is in PbTe and Bi₂Te₃.", "With spin–orbit coupling a gap in r²SCAN+rVV10 is usually too narrow, unless the bands are inverted, so it needn't be nearer the real one than the gap without."], "caution": "Some of these results are doubtful; see the notes after them.", "structure": {"cell": {"a": 8.586, "b": 15.012, "c": 7.276}, "sites": [["K", "4a", 0, 0, 0.25], ["K", "8j", 0.1935, 0.3246, 0], ["Al", "4b", 0.5, 0, 0.25], ["Bi", "8j", 0.1892, 0.5954, 0]], "relaxed_in": "r²SCAN+rVV10", "starting_structure": "a calculated one, made by putting other elements into a structure from the Materials Project or the Crystallography Open Database and relaxing it with the learned potential PET-OMat"}, "values": {"electron_mass_mₑ": 0.12, "electron_masses_by_direction_mₑ": {"along a": 0.11, "along c": 0.12, "along b": 0.15}, "electron_density_of_states_mass_mₑ": 0.12, "effective_density_of_conduction_states_at_300_K_per_cm3": 9.9e+17, "conduction_bottom_at": "Γ", "distance_to_the_next_conduction_band_eV": 1.04, "hole_mass_mₑ": 1.4, "hole_masses_by_direction_mₑ": {"along c": 0.61, "along a": 2.8, "along b": 6.2}, "hole_density_of_states_mass_mₑ": 2.0, "effective_density_of_valence_states_at_300_K_per_cm3": 7.3e+19, "valence_top_at": "zone-boundary point k = (0, 1, 0)", "distance_to_the_next_valence_band_eV": 0.04}, "ground_state": {"method": "r²SCAN+rVV10", "program": "dft", "energy_above_hull_meV_per_atom": 0, "magnetic_order": "none"}, "notes_on_the_results": {"notes": ["Spin–orbit coupling may invert these bands, which would make these masses false.", "With spin–orbit coupling the valence top is at Γ, so the holes' masses may differ from these."], "on_the_method": {"known_error": "Spin–orbit coupling takes much of this crystal's gap, so these masses can be far off, which our tests don't cover."}}, "run_times": {"this_property": ["r²SCAN+rVV10 single point with band energies, 6 runs (12 atoms, 48 k-points): from 5 s (bands at 30 k-points) to 20 s (bands at 320 k-points) on 16 vCPUs (AMD EPYC), summing to 88 s.", "BoltzTraP2, band interpolation and Boltzmann transport (12 atoms, 5 bands, 588 irreducible k-points): 11 s on 4 vCPUs (AMD EPYC).", "Together these used 24 vCPU-minutes."]}}